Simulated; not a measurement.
{"film": "amorphous In–Ga–Zn oxide (In:Ga:Zn = 1:1:4)", "defect": "an oxygen vacancy", "method": "Plane-wave PAW DFT in VASP 6.6.1, with the potentials In_d, Ga_d_GW, Zn, O and H, at 450 eV, in a periodic amorphous cell of about 72 metal atoms, made self-consistent at the one k-point (¼, ¼, ¼). Each run begins with a rough one in PBEsol, which in a charged cell gives a BRMIX warning, as it starts from neutral atoms. Every run is a single point at a structure that r²SCAN relaxed in our DFT code, in a cell that a learned potential had quenched. A defect's structure is a minimum from a search about one site. It needn't be the lowest there, nor its charge the stable one. The cell has one defect for about 100 O, and a uniform background cancels any charge. Its O are matched to the perfect film's by the least movement, which also names any vacant site, and a distance from the defect is from the nearest of that site and its H. r²SCAN and LAK are meta-GGAs, and HSE06 is a screened hybrid. A quadrupole coupling, as NMR sees it, is C_Q = eQV_zz/h, where V_zz is the largest principal value in size of the electric field gradient at the nucleus, with the atoms at rest and no spin. η is that tensor's asymmetry, from 0 to 1, and near 1 the sign of C_Q means little. Q is 2.85783 for ²H, −25.58 for ¹⁷O, 772 for ¹¹⁵In, 107 for ⁷¹Ga and 122 for ⁶⁷Zn, in mb (Pyykkö, Mol. Phys. 116, 1328, 2018), the last good to 8%. The cores are frozen, so their polarisation is left out. The atoms described are any H, any hydroxyl's O, the nearest metal to any H on metal and, where electrons are trapped, the nearby metal or pair of metals whose spheres gain most s electrons in r²SCAN. Beside an H, those must also match the metals that hold the electrons in our DFT code. If that leaves no O or no metal, the most changed one is added, which is that within 4 Å whose 1s level the defect moves most, up or down. In, Ga and Zn count as bonded to O within 2.65, 2.35 and 2.5 Å, and to H within 2.45, 2.2 and 2.25, and H to O within 1.3.", "film's_making": "The film is modelled by 6 cubic, periodic and stoichiometric cells of 156 atoms, with no surface and no hydrogen of their own. A learned potential cooled each from a melt, at 10 K/ps from 1,900 to 700 K, at no pressure. 2 more of this film's cells were dropped for beginning to crystallise. r²SCAN relaxed the cells to zero pressure, though a cube keeps a shear stress of about 1 GPa, and aged them: it put a vacancy (neutral, and +2) or a proton at each O, or a hydride beside each metal atom, relaxed, undid that and relaxed again, and kept any form that was over 0.04 eV lower with no O–O or metal–metal bond. A wider search can still find lower ones. A sputtered or ALD film isn't made so, and its structure may differ.", "known_errors": "Against PySCF's r²SCAN with all electrons in 11 small molecules, the gradients at In, Ga and Zn were on average 10 to 12% too small with the usual potentials, and 2 to 4% with semicore ones, which free the next s and p shells. With either they were about 4% too small at O, and 3% too large at H. In four cells of amorphous InGaZnO₄, semicore potentials raised In's by 10%, Ga's by 9% and Zn's by 4%. No value here is corrected for that. In five defects' cells with the usual potentials, a cutoff of 600 eV or four k-points moved an element's in r²SCAN by under 1% on average. No larger cell was tried, and no second code has repeated a film.", "lab_check": "Against seven measured couplings of Zn, Ga and O in crystalline oxides and hydroxides, r²SCAN's median miss was 20%, which misses our bar of 15%, LAK's 20% and HSE06's 18%. r²SCAN's were 20 to 26% too small at three Ga, 43% at the one Zn, and up to 17% too large at three O. With semicore potentials, which we tried afterwards, its median miss was 18%. We found none at In or H, or in a film.", "series": "Quadrupole couplings: oxygen vacancies in amorphous In–Ga–Zn oxide (In:Ga:Zn = 1:1:4)", "cell": {"name": "cell 6, site 102", "atoms_with_no_defect": "In12 Ga12 Zn48 O84", "side_Å": 12.51, "film's_density_g/cm³": 5.7}, "charge": "0", "metals_about_the_vacant_site_in_the_perfect_film": "Zn4", "atoms_within_4_Å_of_the_defect_or_described_below,_by_their_numbers_in_this_cell,_xyz_in_Å": "the vacant site: 0.00 0.00 0.00; Zn 39: 0.02 1.62 0.11; Zn 60: -1.01 -0.60 1.17; Zn 71: 1.55 -0.88 -0.22; Zn 69: -0.77 -0.13 -1.64; O 146: -1.45 -1.90 -1.87; O 92: 3.05 0.35 -0.33; O 147: -2.77 0.37 1.38; O 113: 1.31 2.69 1.06; O 119: -2.62 0.76 -1.64; O 149: -1.76 -2.40 1.18; O 80: 0.36 2.79 -1.56; O 78: 2.11 -2.13 1.22; O 87: -0.29 -1.14 3.02; O 150: -1.71 2.76 0.30; O 129: 0.21 0.23 -3.32; O 74: 2.05 -1.94 -1.80; Ga 15: -3.10 1.56 -0.01; O 134: -0.40 1.86 3.16; Zn 67: 1.70 -1.45 2.97; Zn 48: -1.66 -3.32 -0.48; Zn 43: 0.22 -2.96 -2.38; Ga 21: 1.62 2.13 2.76; Zn 54: 1.21 1.97 -3.16", "nuclei": [{"nucleus": "¹⁷O of atom 80", "is": "the most changed O within 4 Å", "neighbours_(and_how_many_O_each_metal_has)": "Zn at 1.99 Å (4 O), Zn at 2.07 Å (3 O), In at 2.11 Å (5 O), In at 2.22 Å (6 O)", "from_the_defect_Å": 3.22, "in_the_perfect_film": "Zn at 2.00 Å (4 O), Zn at 2.09 Å (4 O), In at 2.11 Å (5 O), In at 2.20 Å (6 O)", "moved_from_there_Å": 0.1, "in_the_perfect_film_in_r²SCAN": {"C_Q_MHz": 2.37, "η": 0.56}, "C_Q_MHz": {"r²SCAN": -1.59, "LAK": -1.5, "HSE06": -1.68}, "η": {"r²SCAN": 0.91, "LAK": 0.94, "HSE06": 0.92}}, {"nucleus": "⁶⁷Zn of atom 39", "is": "a metal with a share of the trapped electrons", "neighbours": "O at 1.93, 2.07 and 2.08 Å; nearest metal Zn at 2.59 Å", "from_the_defect_Å": 1.62, "in_the_perfect_film": "O at 1.91, 1.92, 1.99 and 2.09 Å; nearest metal In at 2.99 Å", "moved_from_there_Å": 0.33, "s_electrons_gained_in_r²SCAN": 0.04, "in_the_perfect_film_in_r²SCAN": {"C_Q_MHz": 22.9, "η": 0.43}, "C_Q_MHz": {"r²SCAN": -15.4, "LAK": -15.9, "HSE06": -16.4}, "η": {"r²SCAN": 0.84, "LAK": 0.86, "HSE06": 0.84}}], "other_atoms_within_4_Å": {"columns": "the atom (and its neighbours), its distance from the defect in Å, C_Q in MHz in the perfect film in r²SCAN, the same here in r²SCAN, LAK and HSE06, and η here in r²SCAN", "rows": ["Zn 60 (3 O, was 4 O) 1.66 -12.0 11.3 11.4 11.5 0.94", "Zn 71 (3 O, was 4 O) 1.80 6.6 9.4 9.0 9.1 0.30", "Zn 69 (3 O, was 4 O) 1.82 11.8 15.1 15.0 15.1 0.87", "O 146 (Zn4) 3.03 3.61 3.21 3.01 3.35 0.44", "O 92 (GaZn2) 3.08 5.30 5.55 5.18 5.73 0.42", "O 147 (GaZn2) 3.12 3.44 3.04 2.88 3.09 0.86", "O 113 (InGaZn) 3.18 5.64 5.88 5.48 6.10 0.64", "O 119 (Ga2Zn2, was Ga2Zn) 3.18 4.49 4.20 4.03 4.33 0.56", "O 149 (InZn3) 3.20 1.83 -2.05 -1.95 -2.17 0.89", "O 78 (Zn4) 3.24 1.75 2.26 2.13 2.35 0.57", "O 87 (GaZn3) 3.24 2.72 3.03 2.98 3.07 0.62", "O 150 (InGaZn2) 3.26 1.54 -1.55 -1.49 -1.55 0.94", "O 129 (Zn4) 3.33 1.94 1.78 1.72 1.81 0.65", "O 74 (InZn3) 3.35 -2.39 -2.80 -2.68 -2.97 0.86", "Ga 15 (4 O) 3.47 -9.8 -9.4 -9.3 -9.9 0.50", "O 134 (Ga2Zn2) 3.69 1.64 1.76 1.70 1.85 0.55", "Zn 67 (4 O) 3.71 -19.4 -19.0 -19.3 -19.9 0.88", "Zn 48 (4 O) 3.74 -13.7 -16.3 -16.5 -16.9 0.88", "Zn 43 (4 O) 3.81 -30.1 -29.7 -30.1 -31.1 0.65", "Ga 21 (5 O) 3.84 -22.5 -23.2 -23.5 -24.2 0.39", "Zn 54 (4 O) 3.91 10.7 12.0 12.4 12.3 0.46"]}, "run_times": ["r²SCAN ground state, with core levels and field gradients, in VASP, 2 runs (155 to 156 atoms): 563 to 728 s each on 16 vCPUs (Intel Xeon).", "LAK ground state, with core levels and field gradients, in VASP (155 atoms): 824 s on 16 vCPUs (AMD EPYC).", "HSE06 ground state, with core levels and field gradients, in VASP (155 atoms): 2,022 s on 16 vCPUs (Intel Xeon)."]}